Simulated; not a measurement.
{"formula": "Sc2Ni2Si3", "space_group": "Cmcm", "property": "plasma frequency and Fermi velocity", "method": {"name": "r²SCAN", "program": "The DFT code and BoltzTraP2 26.3.1", "known_error": "In our tests on 28 metals, its plasma frequencies missed the measured ones by 13% in the median and were mostly too high, most of all in the magnets Fe and FeSn, at 1.7 and 2.6 times the measured."}, "notes": ["BoltzTraP2 interpolated the bands from 1265 irreducible k-points. The sums over the Fermi surface are at 300 K, without spin–orbit coupling. The plasma frequency is Drude's, unscreened. All electrons are taken to have one mean free path λ, which isn't calculated. Correlations that make electrons heavier are left out."], "structure": {"cell": {"a": 3.865, "b": 16.506, "c": 6.427}, "sites": [["Sc", "4c", 0, 0.051, 0.25], ["Sc", "4c", 0, 0.8429, 0.25], ["Ni", "8f", 0, 0.3038, 0.553], ["Si", "4c", 0, 0.2238, 0.25], ["Si", "8f", 0, 0.4347, 0.0653]], "relaxed_in": "r²SCAN", "starting_structure": "a calculated one from the Alexandria database"}, "values": {"plasma_frequency_eV": 2.34, "rms_fermi_velocity_1e5_m_per_s": 2.64, "resistivity_times_mean_free_path_1e-16_ohm_m2": 27.5, "lowest_plasma_frequency_eV": 1.82, "highest_plasma_frequency_eV": 2.76, "resistivity_times_mean_free_path_along_best_axis_1e-16_ohm_m2": 21.3, "resistivity_times_mean_free_path_along_worst_axis_1e-16_ohm_m2": 41.5}, "ground_state": {"method": "r²SCAN", "program": "dft", "energy_above_hull_meV_per_atom": 15, "magnetic_order": "none"}, "notes_on_the_results": {"notes": ["The plasma frequency is 2.76 eV along a, 2.33 along b and 1.82 along c, with a root mean square of 2.34. On their own k-mesh, these sums have 0.44 states per eV and atom at the Fermi level.", "The resistivity times λ is 21.3 × 10⁻¹⁶ Ω m² along a, 26.3 along b and 41.5 along c, with a harmonic mean of 27.5."]}, "run_times": {"this_property": ["r²SCAN single point with band energies, 8 runs (14 atoms, 240 k-points): from 11 s (bands at 80 k-points) to 27 s (bands at 320 k-points) on 16 vCPUs (AMD EPYC), summing to 2.7 min.", "BoltzTraP2, band interpolation and Boltzmann transport, 4 runs (14 atoms, 6 bands): from 3 s (80 irreducible k-points) to 9 s (1,265 irreducible k-points) on 4 vCPUs (AMD EPYC), summing to 20 s.", "Together these used 44 vCPU-minutes."]}}